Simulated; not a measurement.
{"fragment": "SiClF3", "formula": "SiClF3", "face": "tetragonal MoSi₂(112)", "about": "Part of a network of reactions for the thermal atomic layer deposition of MoSi2 on itself. The slab was cut from the crystal at rev-vdW-DF2's lattice (a = 3.215, c = 7.867 Å), and is 8.3 Å thick, with its lowest 57% of atoms held and Si outermost. In rev-vdW-DF2 it had the lowest surface energy of 19 endings of 9 low-index faces that aren't polar, each in its smallest cell, at chemical potentials midway between those of the film's equilibria with its two neighbouring solids. In rev-vdW-DF2's tests of this slab with Cl, CO and an adatom, a finer k-mesh than the energies' moved an energy of adsorption by up to 0.02 eV (1.8%), a wider cell (where the site was the same) by 0.03 eV (2.3%), and more held layers by 0.09 eV (7.4%), where the percentages are of those energies' mean size. Its outer atoms shift off their symmetric places, in patterns that lie within 0.02 eV a cell of one another. The film is taken to be this form of the crystal, though it may grow in another, or be amorphous.", "method": "Plane-wave PAW DFT. rev-vdW-DF2 made the structures and vibrations, from starts that learned potentials proposed, and r²SCAN+rVV10, optB88-vdW and RPBE are single points on those structures. optB88-vdW is close kin to rev-vdW-DF2, so their agreement shows little, and RPBE has no dispersion, so it binds large fragments too weakly. A star marks what is adsorbed. Each fragment is alone in its cell on a clean face, where a film that grows is crowded and rough. Energies are electronic, with no zero-point energy unless they say so. The slab is Mo24Si60, with its lowest 48 atoms held, in a cell of 1.24 nm² by 27.5 Å, with a dipole correction. Its k-mesh is 2×2 shifted for structures and 3×3 for energies, which are extrapolated from a Gaussian smearing of 0.2 eV. Each energy had a search for lower electronic states. rev-vdW-DF2's also tested for a magnet, and the other methods have spin only where it found one. Free molecules and solids were relaxed in rev-vdW-DF2 too, in cells and meshes of their own, and each method has one cutoff for them and the slab. Atoms count as bonded within 1.22 times the sum of their covalent radii plus 0.1 Å, and hollows of different stacking aren't told apart. Wavenumbers are with the slab held still, so by the reduced mass the stretch of a bond to one of its atoms is too low, by up to about half where that atom is much the lighter.", "search": "The learned potential PET-MAD relaxed 112 starts, which were made by bringing the free molecule down onto the face, so a form that lies behind a barrier isn't among them. It then tried 96 changes to the lowest. Another learned potential relaxed 144 more starts. DFT relaxed 5 of the proposed structures.", "known_errors": ["Against 9 binding energies of H, O and small molecules on Ru, Rh and Ir, derived from measurements, the mean absolute error was 0.33 eV (29% of the mean size) in rev-vdW-DF2, 0.49 (43%) in r²SCAN+rVV10, 0.33 (29%) in optB88-vdW and 0.29 (25%) in RPBE. In rev-vdW-DF2, all of them were too strong. RPBE's error is mostly that of NH₃ and two alkanes, which it binds too weakly or not at all. In rev-vdW-DF2, 7 differences between them of over 0.2 eV (0.61 on average) were 25% off, and 100% had the right sign. So rev-vdW-DF2 missed our pass mark (0.2 eV and 25%, with differences under 50% off and 85% right in sign). Trends between faces are barely tested. No measured case had a halogen, a precursor or a large ligand, or was on Mo or a compound.", "A random 75 early fragments were searched again, about three times as hard and from another seed. In rev-vdW-DF2 that found a state over 0.1 eV lower (3% of a mean formation energy) in 6 of them, by at most 0.8 eV. The larger ones among them had had about 50 to 65 starts on PET-MAD, where later ones have 112."], "adsorption_energy_eV": {"reaction": "SiClF3(g) → SiClF3*", "rev-vdW-DF2": -0.28, "r²SCAN+rVV10": -0.31, "optB88-vdW": -0.36, "RPBE": 0.12, "range": "0.48 eV, 179% of their mean size (0.08 eV without RPBE)", "signs": "differ, but only by RPBE's"}, "formation_energy_eV": {"reaction": "3 HF(g) + SiH4(g) + HCl(g) → SiClF3* + 4 H2(g)", "rev-vdW-DF2": -4.92, "r²SCAN+rVV10": -5.29, "optB88-vdW": -5.18, "RPBE": -4.04, "range": "1.25 eV, 26% of their mean size (0.37 eV without RPBE)", "signs": "agree"}, "desorption": {"about": "Whole, by detailed balance with an ideal gas, assuming that every collision sticks with no barrier, on 15 sites a nm². It may react sooner. The adsorbate's atoms vibrate harmonically on a rigid slab, with imaginary modes and those under 50 cm⁻¹ raised to that, which understates the entropy of what is loosely bound.", "°C": [200, 300, 400], "rev-vdW-DF2_zero_point_change_on_adsorbing_eV": 0.02, "free_energy_of_adsorption_at_10_Pa_eV": {"rev-vdW-DF2": [0.88, 1.1, 1.33], "r²SCAN+rVV10": [0.85, 1.07, 1.3], "optB88-vdW": [0.8, 1.02, 1.25]}, "log10_rate_constant_per_s": {"rev-vdW-DF2": [13.2, 13.5, 13.7], "r²SCAN+rVV10": [12.9, 13.3, 13.5], "optB88-vdW": [12.4, 12.8, 13.1], "range": [0.8, 0.7, 0.6]}, "unbound_at_this_structure_or_too_weakly_bound_for_a_rate_in": ["RPBE"]}, "in_rev-vdW-DF2": {"bonded": "no bond to the slab", "bonds_to_the_slab_Å": "none, and the nearest contact is 3.39 Å", "own_bonds_Å": {"F1–Si2": 1.58, "Si2–F3": 1.58, "Si2–F4": 1.58, "Si2–Cl5": 2.01}, "bader_charge_e": -0.05, "bader_charges_e": {"F1": -0.85, "Si2": 3.22, "F3": -0.84, "F4": -0.83, "Cl5": -0.75}, "work_function_eV": {"clean": 4.58, "with_it": 4.62}, "largest_move_of_a_slab_atom_Å": 0.02, "wavenumbers_cm-1": "12 12 19 35 37 41 207 209 318 327 329 558 830 952 960", "poses_and_their_eV_above_it_on_the_structures_mesh": [["no bond to the slab", 0.0], ["no bond to the slab", 0.06]], "structure_Å": "F1 0.00 0.00 3.05; Si2 -1.42 -0.32 3.66; F3 -1.78 -1.83 3.35; F4 -1.35 -0.14 5.22; Cl5 -2.82 0.91 2.89"}, "run_times": ["a search for a fragment's poses with the learned potential PET-MAD (89 atoms): 539 s on 16 vCPUs (AMD EPYC).", "relaxations with a learned potential, and not DFT (89 atoms): 22 s on one shared H100.", "rev-vdW-DF2 relaxation of a slab, 6 runs (84 to 89 atoms): 23 to 296 s each on 16 vCPUs (AMD EPYC).", "rev-vdW-DF2 single point on a slab, with a search for lower electronic states, 3 runs (84 to 89 atoms): 18 to 256 s each on 16 vCPUs (AMD EPYC).", "r²SCAN+rVV10 single point on a slab, with a search for lower electronic states, 2 runs (84 to 89 atoms): 123 to 129 s each on 16 vCPUs (AMD EPYC).", "optB88-vdW single point on a slab, with a search for lower electronic states, 2 runs (84 to 89 atoms): 34 to 45 s each on 16 vCPUs (AMD EPYC).", "RPBE single point on a slab, with a search for lower electronic states, 2 runs (84 to 89 atoms): 23 to 48 s each on 16 vCPUs (AMD EPYC).", "rev-vdW-DF2 force constants of an adsorbate by finite differences in the DFT code (89 atoms): 493 s on 16 vCPUs (AMD EPYC)."]}